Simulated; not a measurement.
{"formula": "MoPt", "space_group": "Pmma", "property": "relaxed structure and ground state", "method": {"name": "optB88-vdW", "program": "VASP 6.6.1", "in_general": "The crystal is relaxed with density functional theory in VASP, a plane-wave PAW code, using optB88-vdW, a nonlocal van der Waals functional, with spin. DFT starts from a learned potential's guess (PET-MAD or PET-OMat) where that lies near the starting structure, and from the starting structure too where the guess goes far. A few collinear magnetic orders are tried wherever a moment survives, and the relaxation keeps the starting symmetry unless such an order lowers it. All this is at 0 K, for perfectly ordered crystals, without zero-point energy, spin–orbit coupling or a Hubbard U. VASP gives the energies, forces and stresses, and our own optimiser moves the atoms and the cell, with the stress corrected for the finite cutoff."}, "structure": {"cell": {"a": 4.506, "b": 2.755, "c": 4.976}, "sites": [["Mo", "2e", 0.25, 0, 0.1629], ["Pt", "2f", 0.25, 0.5, 0.6647]], "relaxed_in": "optB88-vdW", "starting_structure": "a calculated one from the Materials Project", "before_relaxation": {"space_group": "Pmma", "cell": {"a": 4.477, "b": 2.734, "c": 4.958}, "sites": [["Mo", "2e", 0.25, 0, 0.1618], ["Pt", "2f", 0.25, 0.5, 0.6627]]}}, "values": {"volume_Å3_per_atom": 15.44, "density_g_per_cm3": 15.65, "formation_energy_eV_per_atom": -0.337, "band_gap_eV": 0.0, "magnetic_order": "none"}, "notes_on_the_results": {"notes": ["Relaxed MoPt: space group Pmma, 4 atoms in the primitive cell, 15.44 Å³ per atom, 15.65 g/cm³", "Neighbours: Mo has 4 Mo (2 at 2.75 and 2 at 2.78 Å) and 8 Pt (4 at 2.78, 2 at 2.84 and 2 at 2.85 Å) [anticuboctahedron]. Pt has 4 Pt (2 at 2.75 and 2 at 2.79 Å) and 8 Mo (4 at 2.78, 2 at 2.84 and 2 at 2.85 Å) [anticuboctahedron].", "Formation energy: −0.337 eV per atom, from bcc Mo (space group Im-3m) and fcc Pt (space group Fm-3m).", "Magnetism: no moments. No lower state came from starting with parallel or opposed spins.", "Band gap (optB88-vdW): none, so it is a metal. The density of states at the Fermi level, averaged over about 0.1 eV, is 0.86 per eV per atom."]}, "run_times": {"this_calculation": ["VASP, optB88-vdW single point, 9 runs (light settings): from 31 s (4 atoms, 90 k-points, spin-polarised) to 1.9 min (8 atoms, 192 k-points, spin-polarised) on 16 vCPUs, summing to 8.6 min.", "The learned potential PET-OMat, finite-difference Hessian to precondition DFT's relaxation, 2 runs (4 atoms): 7 to 8 s each on 4 vCPUs (AMD EPYC).", "VASP, optB88-vdW relaxation, 2 runs (4 atoms, 3 steps): 1.9 min (320 k-points) and 3.8 min (1,764 k-points) on 16 vCPUs (AMD EPYC).", "VASP, optB88-vdW single point with band energies (4 atoms, 672 k-points, bands at 315 k-points): 99 s on 16 vCPUs (AMD EPYC).", "Together these used 4.3 vCPU-hours."]}}